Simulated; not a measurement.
{"material": "amorphous SiO₂/largely crystalline HfO₂ with an oxide layer of 75% Ce and 25% Lu", "family": "dipole layers between amorphous silica and largely crystalline hafnia", "design": {"dopant": "Lu", "codopant": "Ce", "share": 75}, "added_cations_1e14_per_cm2": {"Ce": 5.44, "Lu": 1.81}, "method": "Learned potentials made this structure. NEP89 quenched the two films, and PET-MAD relaxed them, and then, with every mass set to 25 u, melted the middle of the stack at 5000 K, held it at 3200 K for 4.5 ps, cooled it to 1400 K in 9 ps and then to 100 K, and relaxed it. r²SCAN at 500 eV (PAW, Γ point, dipole correction) then relaxed it for up to 12 steps, towards 0.12 eV/Å. Atoms tagged 0 stayed where the potentials put them, and those tagged 2 moved as one body. The undoped stacks' and crystalline oxides' values were calculated beforehand in the DFT code, with the same PAW files. A threshold shift is the vacuum step of a blank, which is the same stack with a layer of HfO₂, less this stack's.", "check_against_measurements": "This method missed its check: for six elements, differences between mean shifts were 0.32 V off, where 0.25 was allowed and predicting no change gives 0.44. That supports a large change's direction, and not its size. The other quantities are unchecked. No measured shift was compared for Ce. No measured shift was compared for Lu.", "limits": "There is no silicon channel, gate metal or fixed charge, and the layer was put at the interface by hand. The potentials have no explicit long-range electrostatics. PET-MAD's energies favour large dipoles more than r²SCAN's do, so it probably exaggerates differences between layers. The slab's free faces can set its gap. The melt's height is fixed by an assumed volume for each oxide, which the added thickness mostly repeats.", "note": "This is one small glass. Its step scatters from glass to glass by 0.6 to 1.2 V, depending on the layer, so only the mean of many is a prediction. A state's shares are as the DFT code divides it among the atoms, and another division would give other shares.", "zero_of_the_shifts": "The blank only adds HfO₂ to HfO₂, which should shift nothing, yet its vacuum step lies 0.26 ± 0.05 V from that of the stack with no layer, for an unknown cause. So the zero of these shifts is unsure by about that much, and those from the blank were mostly more negative than the measured ones.", "threshold_shift_of_all_cells_V": {"mean": -0.427, "standard_error": 0.062, "cells": 127, "mean_from_the_stack_with_no_layer": -0.159}, "r2SCAN": {"vacuum_step_hafnia_less_silica_eV": -0.98, "slab_gap_eV": 1.186, "highest_filled_state_shares": {"O": 0.69, "Si": 0.0, "Hf": 0.0, "Lu": 0.0, "Ce": 0.3}, "lowest_empty_state_shares": {"O": 0.03, "Si": 0.0, "Hf": 0.0, "Lu": 0.0, "Ce": 0.97}, "threshold_shift_V": -0.71, "largest_force_left_eV_per_angstrom": 0.587, "dopants": {"Ce": {"effective_coordination_number": 4.54, "oxygen_bond_angstrom": 2.171, "share_of_its_oxygens_on_Si": 0.32, "share_of_its_oxygens_on_Hf": 0.57}, "Lu": {"effective_coordination_number": 4.84, "oxygen_bond_angstrom": 2.193, "share_of_its_oxygens_on_Si": 0.82, "share_of_its_oxygens_on_Hf": 0.36}}, "Si_O_Si_bridges": 41, "oxygens_on_one_Si": 14, "O_O_bonds": 0}, "structure_from_the_learned_potentials": {"cell_angstrom": [10.5, 10.5, 29.0], "elements": "O O O O O O O O O Si O O Si Si O Si Si Si O O O O O O O Si O O O O O Si O O O O O O O O O O Si Si Si O Si O O O Si O O O Si Si O O Si Si Si O Si O Si Si O O Si O Si Si O Hf O O O O O O O Hf Hf O O O Hf Hf O Hf O O O Hf Hf O Hf O O O Hf O O O O O O Hf O O O O Hf O O Hf O Hf Hf O O O O Hf O Hf O O O O O Hf O Hf Hf O Hf Hf O Hf O Hf O O Lu Ce Ce O O O Ce O Ce Lu O Ce Ce O O O O O O O O O O", "tags": "10010001001010111010110111011000110111100011001000000010111011111011000022212112122111212112221111111212121121222111112212211211122222122122212211111111111111111111111", "positions_angstrom": [[2.112, 1.978, 10.378], [7.977, 2.748, 6.743], [0.426, 9.484, 7.325], [1.351, 8.655, 13.791], [2.584, 2.646, 5.615], [4.185, 0.449, 6.076], [9.515, 9.741, 5.138], [1.367, 5.634, 9.598], [2.039, 4.202, 7.642], [7.746, 1.691, 7.938], [10.196, 9.745, 12.033], [6.371, 1.012, 7.481], [2.388, 0.789, 9.341], [0.568, 9.525, 5.699], [2.48, 5.742, 12.922], [5.207, 4.776, 9.472], [2.462, 1.939, 11.989], [9.56, 9.828, 8.113], [9.433, 9.344, 9.615], [1.297, 8.131, 5.201], [9.02, 6.112, 9.864], [3.959, 0.391, 9.614], [8.597, 4.931, 5.501], [1.675, 3.236, 12.509], [7.494, 2.105, 9.486], [1.165, 4.71, 12.914], [0.085, 3.268, 6.113], [6.004, 9.71, 10.553], [5.557, 5.526, 10.883], [8.351, 9.051, 7.357], [9.152, 0.88, 7.943], [5.559, 10.349, 6.734], [4.752, 3.266, 9.745], [8.934, 2.368, 14.504], [2.138, 6.81, 7.377], [1.438, 10.049, 9.946], [0.557, 7.677, 10.808], [5.066, 5.345, 13.457], [7.309, 9.666, 15.994], [9.245, 4.48, 8.085], [2.243, 1.184, 7.768], [7.773, 6.522, 7.452], [0.076, 6.131, 10.455], [10.312, 8.969, 13.467], [9.147, 3.828, 6.577], [1.614, 5.299, 5.318], [3.629, 5.828, 14.086], [8.038, 7.598, 5.116], [1.598, 0.23, 5.366], [6.657, 4.666, 8.712], [1.607, 3.85, 6.123], [4.051, 5.562, 8.635], [10.165, 6.702, 6.481], [6.602, 9.758, 5.595], [6.176, 5.016, 12.296], [1.216, 6.734, 6.042], [7.547, 5.798, 12.619], [9.651, 9.951, 14.583], [4.706, 9.386, 9.541], [2.69, 1.112, 6.198], [6.128, 9.509, 12.23], [0.103, 5.29, 11.835], [0.172, 9.232, 10.595], [3.721, 8.387, 10.267], [7.863, 7.144, 13.447], [8.066, 5.465, 8.633], [0.626, 4.55, 14.408], [6.366, 3.42, 12.429], [8.619, 6.443, 6.08], [5.19, 9.317, 7.966], [2.451, 5.576, 8.39], [8.099, 9.102, 5.746], [5.601, 4.04, 22.067], [4.132, 7.54, 23.454], [2.836, 2.293, 23.829], [4.259, 5.836, 19.843], [5.278, 9.29, 23.88], [6.98, 5.839, 20.145], [4.471, 4.097, 17.982], [8.131, 4.041, 21.877], [9.742, 0.49, 18.214], [6.718, 5.79, 22.358], [1.467, 2.293, 22.354], [1.86, 3.904, 18.132], [0.691, 8.994, 16.56], [9.504, 5.822, 20.012], [1.468, 9.292, 22.352], [0.513, 5.768, 18.516], [0.029, 2.29, 23.881], [3.163, 0.561, 19.73], [1.803, 7.66, 18.42], [2.837, 9.295, 23.827], [2.835, 5.796, 23.828], [4.131, 0.54, 23.457], [8.392, 4.049, 19.739], [4.252, 2.3, 19.843], [3.168, 4.01, 19.704], [1.739, 2.298, 20.185], [2.822, 2.225, 15.188], [9.876, 4.084, 18.239], [5.732, 9.335, 18.507], [2.881, 7.542, 21.87], [1.771, 0.517, 18.248], [5.276, 5.789, 23.88], [1.742, 5.719, 20.158], [8.086, 5.793, 23.834], [7.016, 2.308, 20.163], [1.687, 3.902, 15.954], [0.351, 4.042, 22.068], [9.483, 9.256, 20.04], [0.352, 7.542, 22.067], [0.03, 9.292, 23.88], [9.382, 7.541, 23.46], [5.957, 2.176, 15.717], [4.489, 0.403, 18.098], [2.491, 7.854, 16.425], [9.499, 2.289, 19.984], [0.471, 9.362, 18.63], [4.13, 4.039, 23.458], [8.132, 0.542, 21.875], [1.771, 9.351, 20.256], [8.088, 2.293, 23.835], [8.133, 7.54, 21.876], [0.43, 2.238, 18.51], [4.054, 2.154, 12.318], [6.719, 2.292, 22.36], [4.323, 9.266, 19.998], [6.94, 9.256, 20.204], [1.407, 5.96, 16.598], [2.881, 0.542, 21.871], [5.603, 0.542, 22.068], [9.384, 0.54, 23.458], [0.353, 0.542, 22.064], [1.466, 5.793, 22.354], [3.208, 7.577, 19.819], [5.278, 2.29, 23.884], [6.719, 9.291, 22.357], [8.357, 0.565, 19.781], [5.605, 7.54, 22.067], [9.381, 4.041, 23.461], [8.087, 9.294, 23.832], [8.369, 7.52, 19.782], [2.879, 4.042, 21.873], [0.028, 5.792, 23.882], [4.629, 2.94, 14.283], [5.751, 5.802, 18.193], [5.751, 2.24, 18.048], [3.086, 9.7, 15.878], [7.108, 7.713, 18.092], [4.714, 9.22, 12.884], [8.714, 8.306, 16.191], [7.044, 0.433, 18.255], [1.585, 0.435, 15.424], [2.831, 9.0, 12.237], [3.59, 7.204, 14.853], [7.757, 1.034, 14.737], [5.877, 1.852, 10.856], [7.475, 6.969, 15.002], [9.455, 7.566, 13.538], [0.588, 2.252, 16.441], [6.691, 0.492, 12.646], [7.194, 8.373, 12.628], [3.491, 4.608, 15.154], [4.308, 7.746, 17.839], [2.122, 0.522, 12.689], [9.75, 7.501, 18.152], [7.127, 4.11, 18.12]]}, "structure_after_r2SCAN": {"cell_angstrom": [10.5, 10.5, 29.0], "elements": "O O O O O O O O O Si O O Si Si O Si Si Si O O O O O O O Si O O O O O Si O O O O O O O O O O Si Si Si O Si O O O Si O O O Si Si O O Si Si Si O Si O Si Si O O Si O Si Si O Hf O O O O O O O Hf Hf O O O Hf Hf O Hf O O O Hf Hf O Hf O O O Hf O O O O O O Hf O O O O Hf O O Hf O Hf Hf O O O O Hf O Hf O O O O O Hf O Hf Hf O Hf Hf O Hf O Hf O O Lu Ce Ce O O O Ce O Ce Lu O Ce Ce O O O O O O O O O O", "tags": "10010001001010111010110111011000110111100011001000000010111011111011000022212112122111212112221111111212121121222111112212211211122222122122212211111111111111111111111", "positions_angstrom": [[2.165, 1.94, 10.42], [7.977, 2.748, 6.743], [0.426, 9.484, 7.325], [1.286, 8.737, 13.898], [2.584, 2.646, 5.615], [4.185, 0.449, 6.076], [9.515, 9.741, 5.138], [1.362, 5.628, 9.578], [2.039, 4.202, 7.642], [7.746, 1.691, 7.938], [10.484, 9.864, 11.938], [6.371, 1.012, 7.481], [2.459, 0.801, 9.33], [0.568, 9.525, 5.699], [2.586, 5.676, 12.609], [5.228, 4.828, 9.472], [2.52, 2.016, 12.023], [9.56, 9.828, 8.113], [9.513, 9.38, 9.626], [1.297, 8.131, 5.201], [9.0, 6.137, 9.842], [4.048, 0.465, 9.579], [8.597, 4.931, 5.501], [1.599, 3.225, 12.527], [7.48, 2.178, 9.458], [1.195, 4.761, 12.781], [0.085, 3.268, 6.113], [6.182, 9.862, 10.414], [5.699, 5.632, 10.822], [8.351, 9.051, 7.357], [9.152, 0.88, 7.943], [5.559, 10.349, 6.734], [4.739, 3.342, 9.798], [9.346, 2.69, 13.894], [2.138, 6.81, 7.377], [1.573, 10.004, 9.819], [0.562, 7.667, 10.755], [5.164, 5.563, 13.33], [7.34, 10.2, 15.628], [9.245, 4.48, 8.085], [2.243, 1.184, 7.768], [7.773, 6.522, 7.452], [0.063, 6.148, 10.404], [10.336, 9.24, 13.412], [9.147, 3.828, 6.577], [1.614, 5.299, 5.318], [3.667, 6.093, 13.756], [8.038, 7.598, 5.116], [1.598, 0.23, 5.366], [6.657, 4.666, 8.712], [1.607, 3.85, 6.123], [4.051, 5.562, 8.635], [10.165, 6.702, 6.481], [6.602, 9.758, 5.595], [6.326, 5.162, 12.241], [1.216, 6.734, 6.042], [7.682, 5.92, 12.669], [9.693, 10.361, 14.367], [4.804, 9.473, 9.566], [2.69, 1.112, 6.198], [6.387, 9.759, 12.077], [0.069, 5.285, 11.758], [0.324, 9.232, 10.515], [3.912, 8.526, 10.481], [7.88, 7.33, 13.442], [8.066, 5.465, 8.633], [0.721, 4.896, 14.288], [6.462, 3.559, 12.435], [8.619, 6.443, 6.08], [5.19, 9.317, 7.966], [2.451, 5.576, 8.39], [8.099, 9.102, 5.746], [5.759, 4.536, 21.856], [4.289, 8.036, 23.243], [2.994, 2.789, 23.618], [4.416, 6.29, 19.676], [5.436, 9.786, 23.669], [7.14, 6.348, 19.924], [4.628, 4.575, 17.782], [8.289, 4.538, 21.666], [9.909, 0.979, 18.042], [6.876, 6.286, 22.147], [1.625, 2.789, 22.143], [1.991, 4.43, 17.967], [0.638, 9.519, 16.328], [9.661, 6.311, 19.828], [1.626, 9.788, 22.141], [0.629, 6.274, 18.35], [0.187, 2.786, 23.67], [3.313, 1.045, 19.514], [2.048, 8.185, 18.022], [2.994, 9.791, 23.616], [2.993, 6.292, 23.617], [4.289, 1.036, 23.246], [8.533, 4.531, 19.538], [4.404, 2.78, 19.632], [3.355, 4.5, 19.504], [1.898, 2.776, 19.976], [2.972, 2.692, 15.218], [10.02, 4.57, 18.064], [5.861, 9.828, 18.379], [3.039, 8.038, 21.659], [1.921, 1.0, 18.0], [5.434, 6.285, 23.669], [1.901, 6.293, 19.932], [8.244, 6.289, 23.622], [7.169, 2.792, 19.937], [1.787, 4.383, 15.856], [0.509, 4.539, 21.857], [9.649, 9.749, 19.845], [0.51, 8.038, 21.856], [0.188, 9.788, 23.669], [9.54, 8.038, 23.249], [6.169, 2.709, 15.53], [4.636, 0.876, 17.898], [2.166, 8.266, 15.855], [9.647, 2.779, 19.814], [0.625, 9.822, 18.429], [4.288, 4.535, 23.247], [8.289, 1.038, 21.664], [1.918, 9.796, 20.018], [8.245, 2.79, 23.624], [8.291, 8.037, 21.664], [0.566, 2.721, 18.369], [4.086, 2.372, 12.331], [6.876, 2.788, 22.149], [4.455, 9.787, 19.861], [7.108, 9.752, 20.024], [1.329, 6.408, 16.342], [3.039, 1.038, 21.66], [5.761, 1.038, 21.857], [9.542, 1.036, 23.247], [0.51, 1.038, 21.853], [1.624, 6.289, 22.143], [3.366, 8.061, 19.558], [5.436, 2.787, 23.673], [6.877, 9.787, 22.146], [8.503, 1.048, 19.574], [5.763, 8.037, 21.856], [9.539, 4.537, 23.25], [8.245, 9.79, 23.622], [8.54, 8.024, 19.595], [3.036, 4.538, 21.662], [0.186, 6.288, 23.671], [4.721, 3.354, 14.213], [5.92, 6.302, 18.009], [5.92, 2.719, 17.848], [3.097, 10.008, 15.604], [7.328, 8.271, 17.897], [4.967, 9.936, 12.772], [8.652, 8.85, 16.045], [7.224, 0.897, 18.027], [1.663, 0.969, 15.36], [3.132, 9.119, 12.506], [3.547, 7.636, 14.153], [7.973, 1.628, 14.389], [5.906, 1.947, 10.852], [7.45, 7.294, 14.992], [9.428, 7.881, 13.524], [0.65, 2.736, 16.282], [7.192, 0.653, 12.354], [7.148, 8.417, 12.481], [3.553, 5.137, 15.056], [4.696, 8.173, 17.87], [2.252, 0.635, 12.826], [9.923, 8.0, 17.978], [7.292, 4.584, 17.918]]}, "run_times": ["melt and quench of 2 cells with the learned potential PET-MAD, 64 runs (167 atoms): 2,022 to 11,481 s each on 4 vCPUs (AMD EPYC, Intel Xeon).", "r²SCAN relaxation, 128 runs (167 atoms): 419 to 11,751 s each on 16 vCPUs (AMD EPYC, Intel Xeon).", "HSE06 single point, 4 runs (167 atoms): 603 to 1,278 s each on 16 vCPUs (AMD EPYC, Intel Xeon)."]}